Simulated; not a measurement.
{"formula": "BaMg5As4", "space_group": "P-3m1", "property": "doping limits", "method": {"name": "r²SCAN supercells of the charged native defects, at one k-point, corrected for their size, and set against HSE06's band edges", "program": "VASP 6.6.1, with our DFT code for the band edges and the permittivity, and pydefect 0.10.1 for the correction", "known_error": "Where two crystals' limits differed by 0.75 eV or more, the one with the lower value had reached the higher measured carrier density in 26 of 26 p-type pairs, mostly against three oxides, and 36 of 47 n-type ones, and in wide gaps the limits can be too hopeful by 0.7 eV or more."}, "notes": ["The limits are from vacancies of Ba, Mg and As; interstitial Ba, Mg and As; the antisites As on Ba, As on Mg, Ba on As and Mg on As. Net charges are in brackets, with any spin. With its electrons paired, each is taken at its usual charges, or, if it has none, at growing charges of both signs, up to one that is too great for it, and beyond 4 only as far as its ions' full charges lead. Unpaired electrons are tried where one of those states has a level for them. A listed state needn't be the defect's stable one anywhere in the gap, and at a high charge may include carriers that the host traps beside it. The supercell has 70 atoms, and its images lie 11.6 Å apart. There, at one mean-value k-point, away from Γ, VASP relaxed 111 defect structures with PBEsol, and then, with r²SCAN, each defect's best at each charge that it held. A relaxation stops, often at its first step in the second functional, once it is predicted to gain under 4 meV more in the first or 8 meV in the second, and that gain is counted. One that runs out of steps may have up to 50 meV left. The size correction (after Kumagai and Oba) uses a static permittivity of 19.5 to 19.7 by axis.", "A limit is the Fermi level at which the first of these native defects costs nothing, and says nothing of whether a dopant dissolves or is shallow.", "The remaining notes are on the crystal's structure and ground state.", "The gap in r²SCAN is typically 20 to 30% too narrow, by our tests."], "caution": "Some of these results are doubtful; see the notes after them.", "structure": {"cell": {"a": 4.373, "c": 14.499}, "sites": [["Ba", "1a", 0, 0, 0], ["Mg", "1b", 0, 0, 0.5], ["Mg", "2d", "1/3", "2/3", 0.2051], ["Mg", "2d", "1/3", "2/3", 0.6627], ["As", "2d", "1/3", "2/3", 0.3931], ["As", "2d", "1/3", "2/3", 0.8507]], "relaxed_in": "r²SCAN", "starting_structure": "a calculated one, made by putting other elements into a structure from the Materials Project or the Crystallography Open Database and relaxing it with the learned potential PET-OMat"}, "values": {"host_band_gap_eV": 1.38, "p_type_limit_above_valence_band_eV": -0.2, "n_type_limit_below_conduction_band_eV": -0.29, "growth_for_these_limits": "the best for each doping"}, "ground_state": {"method": "r²SCAN", "program": "our DFT code", "energy_above_hull_meV_per_atom": 27, "magnetic_order": "none"}, "notes_on_the_results": {"notes": ["Aligned by the mean electrostatic potential, HSE06's valence-band top lies 0.22 eV below r²SCAN's, and its conduction-band bottom 0.05 eV above r²SCAN's, whose gap is 1.12 eV with the supercell's settings. The chemical potentials are bounded by the crystal's competing phases, calculated in our DFT code with r²SCAN at 0 K. Any lower form of its own formula is ignored. These energies put the crystal 27 meV per atom above its competing phases of other formulas, which is within the functional's error, so it is taken as level with them, which narrows the chemical potentials' range or fixes them.", "p-type limit: −0.20 eV, counted from the valence-band top into the gap, and so inside the band. Only with the Fermi level there would interstitial Mg (2+) and As on Mg (3+) cost nothing. By HSE06's edges that is too near the edge to tell whether p-type doping is hindered. This is with chemical potentials, counted from the elements at 0 K, of −3.05 eV for Ba, −1.25 eV for Mg and −0.11 eV for As, in equilibrium with solid Mg₃As₂ from the Materials Project and solid BaMg₂As₂ from the Materials Project.", "In that growth, with the Fermi level at the valence-band top, the formation energies, in the order in which the donors would pin it, are 0.40 eV for interstitial Mg (2+), 0.60 eV for As on Mg (3+), 0.59 eV for As on Mg (2+, spin 1/2), 1.43 eV for interstitial As (3+), 1.84 eV for the As vacancy (3+), 3.22 eV for Mg on As (5+), 3.03 eV for Mg on As (4+, spin 1/2), 0.78 eV for As on Mg (+), 4.09 eV for Ba on As (5+), 1.69 eV for interstitial As (2+, spin 1/2), 2.60 eV for Mg on As (3+), 1.88 eV for the As vacancy (2+, spin 1/2), 3.96 eV for Ba on As (4+, spin 1/2), 1.00 eV for interstitial As (+), 1.16 eV for As on Ba (+), 4.11 eV for Ba on As (3+), 3.30 eV for Mg on As (2+, spin 1/2), 3.84 eV for interstitial Ba (2+), 2.18 eV for the As vacancy (+), 4.38 eV for Mg on As (+) and 7.17 eV for Ba on As (+). Where a defect costs more at a greater charge, by these energies it never takes that charge with the Fermi level in the gap. Interstitial Mg (2+) has 7 Mg at 2.87 to 3.45 Å, 6 As at 2.89 to 3.03 Å and 1 Ba at 3.92 Å.", "n-type limit: −0.29 eV, counted from the conduction-band bottom into the gap, and so inside the band. Only with the Fermi level there would the Mg vacancy (2−) cost nothing. By HSE06's edges that is too near the edge to tell whether n-type doping is hindered. This is with chemical potentials, counted from the elements at 0 K, of −1.80 eV for Ba, 0.00 eV for Mg and −1.98 eV for As, in equilibrium with elemental Mg, solid Mg₃As₂ from the Materials Project and solid BaMg₂As₂ from the Materials Project.", "In that growth, with the Fermi level at the conduction-band bottom, the formation energies, in the order in which the acceptors would pin it, are 0.58 eV for the Mg vacancy (2−), 0.62 eV for the Ba vacancy (2−), 3.72 eV for As on Ba (3−), 4.20 eV for Mg on As (3−), 4.92 eV for interstitial As (3−), 3.63 eV for Mg on As (2−, spin 1/2), 3.92 eV for As on Ba (2−, spin 1/2), 2.52 eV for Mg on As (−), 2.94 eV for interstitial As (−), 3.98 eV for As on Ba (−) and 5.46 eV for Ba on As (−). Where a defect costs more at a greater charge, by these energies it never takes that charge with the Fermi level in the gap. Around the Mg vacancy (2−), one Mg atom nearby moves 2.5 Å, to lie between two empty sites, and then has 4 As at 2.57 to 2.80 Å.", "As on Ba (3+) and As on Ba (2+) are left out, since each doesn't hold that charge here, and takes electrons from the valence band or from distant atoms. Ba on As (2+), the As vacancy (3−), the As vacancy (−), the As vacancy (2−), interstitial As (2−), As on Ba (5−), As on Ba (4−), Ba on As (3−) and Ba on As (2−) are left out, since each doesn't hold that charge here, and gives electrons to the conduction band or to distant atoms. Whether a defect holds a charge was tested only in PBEsol or r²SCAN, so a state that is left out might be held with the Fermi level between r²SCAN's band edge and HSE06's. The p-type limit lies beyond r²SCAN's own band edge, so such a state could pin the Fermi level sooner."]}, "run_times": {"this_property": ["Our DFT code, r²SCAN single point (10 atoms, 54 k-points): 6 s on 4 vCPUs (AMD EPYC).", "Our DFT code, HSE06 single point with band energies (10 atoms, 72 k-points, bands at 1 k-point): 47 s on 16 vCPUs (AMD EPYC).", "Our DFT code, r²SCAN single point with band energies (10 atoms, 98 k-points, bands at 4 k-points): 7 s on 4 vCPUs (AMD EPYC).", "Our DFT code, r²SCAN DFPT Γ-point phonons, permittivity and Born charges with their ground state (10 atoms, 72 k-points, 300-point k-mesh for the density and further k-points of its own for the field's response): 47 s on 16 vCPUs (AMD EPYC).", "pydefect, finite-size charge corrections, 143 runs: 2 to 5 s each on 4 vCPUs, summing to 5.3 min.", "Its runs, timed or not, include those on the perfect crystal, and any on an element, but not those behind its hull of competing phases."]}}